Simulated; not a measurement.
{"formula": "ZnSiAsP", "space_group": "I2_12_12_1", "property": "point defect", "of": {"defect": "As on P's site"}, "method": {"name": "r²SCAN supercell at one k-point, searched from several starting structures in PBEsol, corrected for its size, and set against HSE06's band edges", "program": "VASP 6.6.1, with our DFT code for the band edges and the permittivity, and pydefect 0.10.1 for the correction"}, "notes": ["An electron that might trap itself beside it wasn't sought. Only the nearest neighbours are listed, so longer bonds may be left out.", "The remaining notes are on the crystal's structure and ground state.", "The gap in r²SCAN is typically 20 to 30% too narrow, by our tests."], "caution": "Some of these results are doubtful; see the notes after them.", "structure": {"cell": {"a": 5.471, "b": 5.509, "c": 10.694}, "sites": [["Zn", "4c", 0, 0.25, 0.1175], ["Si", "4c", 0, 0.25, 0.6213], ["As", "4a", 0.26, 0, 0.25], ["P", "4b", 0.25, 0.5197, 0]], "relaxed_in": "r²SCAN", "starting_structure": "a calculated one from the Materials Project"}, "values": {"host_band_gap_eV": 1.81, "stable_charges": [0], "transition_levels": [], "formation_energy_with_fermi_level_at_valence_band_top_eV": {"0": 0.03}, "formation_energy_with_fermi_level_in_mid_gap_eV": 0.03, "growth_for_these_energies": {"favours_the_defect": "most", "chemical_potentials_from_elements_at_0_K_eV": {"As": 0.0, "P": -0.25}, "in_equilibrium_with": ["the phases into which the crystal would decompose, in its place", "solid ZnSiAs₂ from the Materials Project", "solid ZnSiP₂ from the Materials Project"]}}, "ground_state": {"method": "r²SCAN", "program": "our DFT code", "energy_above_hull_meV_per_atom": 8, "magnetic_order": "none"}, "notes_on_the_results": {"notes": ["Charges from +2 to −2 were calculated, in a supercell of 48 atoms whose images lie 10.2 Å apart. There, at one mean-value k-point, away from Γ, VASP relaxed 16 defect structures with PBEsol, and then, with r²SCAN, the best at each charge that the defect held. A relaxation stops, often at its first step in the second functional, once it is predicted to gain under 4 meV more in the first or 8 meV in the second, and that gain is counted. One that runs out of steps may have up to 50 meV left. The size correction (after Kumagai and Oba) uses a static permittivity of 11.9.", "Aligned by the mean electrostatic potential, HSE06's valence-band top lies 0.27 eV below r²SCAN's, and its conduction-band bottom 0.13 eV above r²SCAN's, whose gap is 1.41 eV with the supercell's settings. Unless it is said below, a deep level stays put while those edges move, so its depth changes by that edge's shift.", "The defect is neutral at every Fermi level, with no level in the gap.", "At a charge of 0, it has 2 Si at 2.35 Å and 2 Zn at 2.45 Å, where P had 2 Si at 2.27 Å and 2 Zn at 2.38 Å.", "These energies put the crystal 8 meV per atom above its competing phases of other formulas, which is within the functional's error, so it is taken as level with them, which narrows the chemical potentials' range or fixes them.", "With the Fermi level at the valence-band top, the formation energy is 1.17 eV at a charge of +2. By these runs that charge is never stable, and in a larger cell the defect may not keep it."], "on_the_method": {"known_error": "This sort of defect wasn't checked systematically, but donors' levels deeper than 0.1 eV were 0.4 eV from measured ones on average, and anion vacancies' 0.6 eV; formation energies were 0.5 eV off for Schottky and Frenkel pairs, nearly all in halides, and a like calculation of neutral oxygen vacancies was 0.8 eV off."}}, "run_times": {"this_property": ["Our DFT code, r²SCAN single point (8 atoms, 72 k-points): 11 s on 4 vCPUs (Intel Xeon Platinum 8259CL).", "Our DFT code, HSE06 single point with band energies (8 atoms, 5×5×5 k-mesh, bands at 3 k-points): 69 s on 16 vCPUs (AMD EPYC).", "Our DFT code, r²SCAN single point with band energies (8 atoms, 128 k-points, bands at 4 k-points): 10 s on 4 vCPUs (AMD EPYC).", "Our DFT code, r²SCAN DFPT Γ-point phonons, permittivity and Born charges with their ground state (8 atoms, 128 k-points, 432-point k-mesh for the density and further k-points of its own for the field's response): 43 s on 16 vCPUs (AMD EPYC).", "pydefect, finite-size charge corrections, 14 runs: 2 to 3 s each on 4 vCPUs, summing to 29 s.", "Its runs, timed or not, include those on the perfect crystal, and any on an element, but not those behind its hull of competing phases."]}}